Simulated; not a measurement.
{"property": "adsorption energy", "adsorbate": "W(NtBu)2(NMe2)2", "adsorbate_name": "bis(tert-butylimido)bis(dimethylamido)tungsten", "adsorbate_formula": "C12H30N4W", "surface": "bare cubic TaN(100), distorted", "series": ["Adsorption of compounds of W on bare cubic TaN(100), distorted, changing the ligands"], "definition": "The energy of the slab with one adsorbate, less those of the relaxed clean slab and the free adsorbate, so that a negative one means binding. It has no zero-point, thermal or spin–orbit term.", "method": "Plane-wave PAW DFT, with a dipole correction and Gaussian smearing of 0.2 eV, extrapolated to none. r²SCAN+rVV10 relaxed the slabs at a cutoff of 570 eV with a Γ-centred 3×3 mesh. rev-vdW-DF2 and vdW-DF2 each relaxed the lowest structure and its references again, with no search of its own (so a looser form may be lower in it) and with the slab scaled to its own lattice, at 510 eV (570 for vdW-DF2). The free adsorbate is in a box, at Γ with 0.01 eV of smearing, relaxed from a conformer that the learned potential OrbMol chose. The DFT code's cutoffs are the middle of a smooth edge, and its single points have its search for lower electronic states. The slab's runs have no spin, and that with the adsorbate was tested for a magnetic state.", "slab": "The slab was cut from the bulk crystal, with 3 atomic layers. The lowest is held at the bulk's places. The best arrangements from annealing with the learned potential PET-MAD-S were at most 0.01 eV lower in DFT. Its cell has 48 Ta and 48 N, and one adsorbate on one side, which is 0.65 per nm².", "search": "The learned potential PET-MAD with D3 and another learned potential proposed poses from 240 starts and 48 further moves. DFT took a few steps in 10 trials, and went on to relax 2. The search was for the whole molecule, and didn't look for its reactions, whose products may lie much lower. Starts were put in contact, so a barrier may lie between the gas and a structure here.", "known_errors": "Against 5 measured energies of small molecules on RuO₂, IrO₂ and TiN, r²SCAN+rVV10 failed our check. It missed them by 0.47 eV on average (41% of their mean), mostly binding too strongly. The other methods' errors in the energies were 31% in rev-vdW-DF2, 17% in vdW-DF2 and 36% in RPBE. None of those adsorbates had W. Against the RPA on its own structures, on Cu, Ru, Mo and TiN, r²SCAN+rVV10 bound molecules more strongly by 0.42 eV on average (44%, in 38 cases), and atoms and radicals by 0.45 eV (12%, in 17). rev-vdW-DF2 did so by 21% and 13%. In 70 random cases, two searches that were at least as thorough as this one differed by over 0.05 eV in five (by up to 1.2 eV, or about 50%), and in a sixth only one of them found a minimum with the molecule whole. So a lower structure is missed in a few per cent or more. In 25 cases, 1.3 to 2 times the area moved the energy by 0.02 eV on average (1%), and 0.19 at most. On ten metallic faces two more held layers moved CO's and O's energies by 0.06 eV on average (2%), and by 0.13 at most. ", "notes": ["Real cubic TaN has vacancies. This perfect, thin slab distorts, which lifts one top N in four and lowers the energy by about 0.17 eV for each top Ta. That pattern is this cell's, not a measured one, and an adsorbate can change it.", "The energies here count from a higher, metastable form."], "adsorption_energy_eV": {"r²SCAN+rVV10": -4.83, "rev-vdW-DF2": -3.91, "vdW-DF2": -3.42}, "agreement": "The 3 functionals agree on the sign. They span 1.41 eV, or 29% of r²SCAN+rVV10's value.", "lower_product_from_another_start": {"about": "So in r²SCAN+rVV10 the whole adsorbate is at best metastable. The barrier to this wasn't calculated and may be high, and other products may lie lower.", "binding": "It is split into C10H24N3W (bonded to the surface's N and Ta) and C2H6N (bonded to the surface's Ta). Within the adsorbate 1 W–N bond opened.", "energy_from_the_same_zero_eV": {"r²SCAN+rVV10": -5.26, "rev-vdW-DF2": -4.41, "vdW-DF2": -3.46}}, "in_r²SCAN+rVV10": {"geometry": {"about": "A bond here is a distance within 0.4 Å of the sum of two covalent radii, or 0.3 Å with H.", "binding": "Its W is bonded to 1 N of the surface; 3 of its N are each bonded to 1 Ta of the surface. Within the slab 1 Ta–N bond opened.", "bonds_to_the_surface": {"adsorbate W (which had bonds to 4 N) to surface N (which had bonds to 5 Ta)": {"ang": [1.94], "bond_index_ICOBI": [0.85]}, "adsorbate N (which had bonds to 1 C and 1 W) to surface Ta (which had 5 N among its neighbours)": {"ang": [2.15], "bond_index_ICOBI": [0.69]}, "adsorbate N (which had bonds to 2 C and 1 W) to surface Ta (which had 5 N among its neighbours)": {"ang": [2.2, 2.21], "bond_index_ICOBI": [0.54, 0.52]}}, "height_of_its_lowest_N_over_the_outermost_N_ang": 1.52, "its_most_changed_bonds_free_and_adsorbed_ang": {"W–N": [[1.965, 2.229], [1.965, 2.209], [1.766, 1.912], [1.766, 1.791]], "C–N": [[1.437, 1.487], [1.45, 1.469], [1.451, 1.47], [1.45, 1.463]]}, "largest_move_in_the_slab_but_for_H_ang": {"N": 1.17}, "shortest_distance_to_its_periodic_images_ang": 4.31}, "parts_of_the_energy_eV": {"straining_the_slab": 2.79, "straining_the_adsorbate": 3.36, "between_its_periodic_images_without_the_slab": -0.01, "joining_the_two_in_those_shapes": -10.97}, "rVV10's_term_within_the_whole_eV": -1.46, "bader_charges_e": {"net_on_the_adsorbate's_atoms": -0.54, "at_its_closest_bonds_before_and_after": {"adsorbate W (which had bonds to 4 N)": [2.5, 2.35], "surface N (which had bonds to 5 Ta)": [-1.67, -1.51], "adsorbate N (which had bonds to 1 C and 1 W)": [-1.24, -1.28], "adsorbate N (which had bonds to 2 C and 1 W)": [-1.22, -1.22]}}, "dipole_of_the_free_adsorbate_debye": 0.48, "work_function_clean_and_covered_eV": [3.35, 2.84], "d_band_centre_of_the_clean_site_from_the_fermi_level_eV": {"Ta": 0.54}, "structure": {"about": "In Å, from the slab's nearest atom, with z along the outward normal.", "cell_ang": [[12.409, 0.0, 0.0], [0.0, 12.409, 0.0], [0.0, 0.0, 29.0]], "adsorbate": ["W -1.02 -1.01 1.30", "C 0.20 -1.49 5.14", "C -0.35 -0.28 4.37", "C 0.71 0.83 4.34", "C -1.59 0.23 5.12", "N -0.70 -0.66 3.03", "H 1.09 -1.89 4.65", "H -0.55 -2.28 5.20", "H 0.47 -1.20 6.16", "H 0.34 1.70 3.80", "H 0.99 1.13 5.35", "H 1.61 0.48 3.82", "H -2.37 -0.53 5.15", "H -2.00 1.12 4.63", "H -1.33 0.50 6.15", "C -4.50 -2.96 1.95", "C -3.02 -3.31 1.93", "C -2.51 -3.19 3.37", "C -2.84 -4.78 1.52", "N -2.30 -2.40 1.00", "H -4.67 -1.97 2.39", "H -4.92 -2.97 0.94", "H -5.07 -3.69 2.53", "H -1.46 -3.47 3.44", "H -2.61 -2.17 3.73", "H -3.09 -3.86 4.02", "H -3.43 -4.99 0.62", "H -3.21 -5.45 2.30", "H -1.79 -5.03 1.36", "C -3.72 0.61 1.58", "N -2.35 0.75 1.08", "C -1.78 1.96 1.68", "H -4.31 1.50 1.34", "H -4.19 -0.27 1.14", "H -3.72 0.50 2.67", "H -2.33 2.85 1.34", "H -0.73 2.07 1.41", "H -1.86 1.92 2.77", "C 1.99 -1.60 1.67", "N 0.81 -2.27 1.10", "C 0.78 -3.62 1.65", "H 2.04 -0.56 1.35", "H 2.91 -2.12 1.36", "H 1.94 -1.63 2.76", "H -0.09 -4.16 1.27", "H 0.72 -3.59 2.75", "H 1.69 -4.17 1.38"], "nearest_atoms_of_the_slab": ["N 0.00 0.00 0.00", "Ta -2.21 -2.21 -1.13", "Ta 0.70 -2.03 -1.08", "Ta -2.02 0.70 -1.10", "N -3.82 -3.82 -1.32", "Ta -2.11 -5.40 -1.40", "N -3.83 -0.64 -1.26", "Ta -5.45 -2.25 -1.40", "N -0.63 -3.79 -1.16", "N -0.63 2.50 -1.17", "N -3.82 -6.86 -1.24", "N 2.52 -0.63 -1.28", "N -6.87 -3.75 -0.76", "N 2.40 -3.73 -1.25", "N -3.73 2.47 -1.29", "Ta -5.49 -5.25 -1.40", "N -0.66 -6.84 -0.64", "Ta 4.07 -2.29 -1.38", "Ta -5.40 0.99 -1.40", "Ta -2.08 4.12 -1.39", "Ta 0.75 -5.41 -1.39", "Ta 0.93 0.92 -1.37", "N -6.82 2.47 -0.69", "N -6.89 -0.64 -1.04", "Ta 4.07 -5.18 -1.38", "Ta 4.16 1.01 -1.37", "Ta 0.76 4.17 -1.37", "N 2.44 -6.84 -1.25"]}}, "as_the_other_functionals_relaxed_it": {"rev-vdW-DF2": {"lattice_longer_by_percent": 0.4, "binding": "Its W is bonded to 1 N of the surface; 3 of its N are each bonded to 1 Ta of the surface. Within the slab 2 Ta–N bonds opened.", "bond_from_its_W_to_N_ang": 1.95}, "vdW-DF2": {"lattice_longer_by_percent": 2.9, "bond_from_its_W_to_N_ang": 1.98}}, "orbital_levels_from_the_vacuum_eV": {"about": "An empty level within 1.2 eV of the vacuum is left out.", "r²SCAN+rVV10": {"free_adsorbate": {"highest_filled": -4.67}}}, "runs_below": "They are those on the slab with its adsorbate, and any that ran out of memory. The references' had like inputs, and are left out with their warnings. The first steps were stopped after six on purpose, which the DFT code can call a failure.", "run_times": ["run in the DFT code that needed more memory, 4 runs: 147 to 274 s each on 8 vCPUs (AMD EPYC, Intel Xeon).", "relaxations with a learned potential, and not DFT (143 atoms): 33 s on one shared H100.", "search for poses with the learned potential PET-MAD-S 1.6.0 and D3 (143 atoms): 1,833 s on 16 vCPUs (AMD EPYC).", "r²SCAN+rVV10 first steps from several poses in the DFT code, 3 runs (143 atoms): 1,166 to 3,472 s each on 16 vCPUs (AMD EPYC).", "r²SCAN+rVV10 relaxation, 2 runs (143 atoms): 1,950 to 2,569 s each on 16 vCPUs (AMD EPYC).", "r²SCAN+rVV10 single point (143 atoms): 5,873 s on 32 vCPUs (AMD EPYC).", "r²SCAN+rVV10 single point (143 atoms): 877 s on 16 vCPUs (AMD EPYC).", "run in the DFT code that needed more memory: 624 s on 16 vCPUs (AMD EPYC).", "rev-vdW-DF2 relaxation, 2 runs (143 atoms): 1,715 to 3,215 s each on 16 vCPUs (Intel Xeon).", "rev-vdW-DF2 single point, 2 runs (143 atoms): 231 to 279 s each on 16 vCPUs (AMD EPYC).", "vdW-DF2 relaxation, 2 runs (143 atoms): 1,250 to 3,084 s each on 16 vCPUs (AMD EPYC).", "vdW-DF2 single point, 2 runs (143 atoms): 274 to 280 s each on 16 vCPUs (AMD EPYC)."]}